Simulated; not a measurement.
{"formula": "CaZrO3", "space_group": "Pnma", "property": "barrier to an ion's migration", "of": {"ion": "O", "charge": -2, "mechanism": "vacancy", "path": "the easiest that leads in all three directions"}, "method": {"name": "r²SCAN in a supercell, on paths from nudged elastic bands in the learned potential PET-MAD", "program": "The DFT code, with UPET 0.3.1 and ASE 3.30 for the paths", "known_error": "For doubly charged ions in crystals without moments we have compared only four barriers with measurements, which plain r²SCAN missed by 0.1 to 0.3 eV, three of them too low."}, "notes": ["The barrier is the least energy, above the lowest form of one isolated vacancy, at which the hops that were found join into one network in three directions. The energy to make the vacancy, its binding to other defects, and zero-point motion are left out.", "The supercell has 80 atoms and repeats every 11.2 Å, with the crystal's lattice held. The vacancy is made by removing O²⁻, against a uniform background charge, so no polaron goes with it.", "The potential's own values come from structures that the learned potential PET-MAD relaxed and DFT didn't. The potential was trained on r²SCAN, and has no notion of charge.", "The limiting hop is that of DFT's path, and needn't be the one that sets the potential's own barrier.", "An element's sites are numbered in the order in which the structure lists them.", "Fixed settings of the search for hops, unless a run says otherwise: BFGS relaxes the defect's forms to 0.015 eV/Å or for 150 steps, whichever comes first. A band starts with 5 to 9 images between its ends, and has springs of 1 eV/Å² and the improved tangent. FIRE moves it to 0.3 eV/Å or for 25 steps, and then, with its top image climbing and looser limits for the others, to 0.04 eV/Å or for 80 steps. A band that passes a resting place is split there. A top image that hasn't settled is then moved on its own, by BFGS. A hop is given up if its ends relax to other places, if over 0.12 eV/Å is left on its top image, or if an atom jumps over 2.2 Å between images. In a larger cell BFGS relaxes each form and saddle to 0.01 eV/Å or for 110 steps, with a saddle kept from moving along its band. Any band still running 120 minutes into the search is stopped, and so is any relaxation at 180 minutes.", "Fixed settings of DFT's correction of a hop: it takes up to 10 quasi-Newton steps, which start from the potential's force constants and move no atom over 0.2 Å. They end once the next is predicted to change the energy by under 0.02 eV, or 0.06 after the last that is allowed, and that change is added. A saddle whose first forces reach 0.15 eV/Å (rms) is also tested by a step off it, if any step is left.", "The remaining notes are on the crystal's structure and ground state.", "The gap in r²SCAN is typically 20 to 30% too narrow, by our tests."], "caution": "Some of these results are doubtful; see the notes after them.", "structure": {"cell": {"a": 5.77, "b": 8.013, "c": 5.579}, "sites": [["Ca", "4c", 0.0516, 0.25, 0.4861], ["Zr", "4a", 0, 0, 0], ["O", "4c", 0.4583, 0.25, 0.6079], ["O", "8d", 0.2002, 0.5573, 0.6976]], "relaxed_in": "r²SCAN", "starting_structure": "a measured one from the Crystallography Open Database"}, "values": {"barrier_in_all_three_directions_eV": 0.63, "hops_calculated_in_DFT": [{"between": "O1 and O2", "length_Å": 2.92, "saddle_above_the_lowest_form_eV": 0.54}, {"between": "O1 and O2", "length_Å": 2.91, "saddle_above_the_lowest_form_eV": 0.55}, {"between": "O2 and O2", "length_Å": 2.99, "saddle_above_the_lowest_form_eV": 0.62}, {"between": "O1 and O2", "length_Å": 3.03, "saddle_above_the_lowest_form_eV": 0.63}, {"between": "O2 and O2", "length_Å": 2.94, "direction": "in the ac plane", "saddle_above_the_lowest_form_eV": 0.65}], "energy_above_the_lowest_form_eV": {"O1": 0.0, "O2": 0.02}, "neighbours_of_the_moving_ion": {"at_the_limiting_saddle": "1 Zr at 1.96 Å and 2 Ca at 2.29 to 2.36 Å", "nearest_other_atom_there": "O at 2.73 Å", "nearest_Zr_there_had_they_not_moved": "1.80 Å", "nearest_Zr_when_it_is_on_its_lattice_site": "2 at 2.10 Å"}, "by_the_learned_potential_alone": {"barrier_in_all_three_directions_without_size_correction_eV": 0.89, "energies_along_the_limiting_hop_without_size_correction_eV": [0.05, 0.27, 0.9, 0.74, 0.51, 0.29, 0.01], "limiting_hop_bows_by_Å": 0.4}}, "ground_state": {"method": "r²SCAN", "program": "dft", "energy_above_hull_meV_per_atom": 0, "magnetic_order": "none"}, "notes_on_the_results": {"notes": ["As the potential relaxes it in this supercell, without DFT, the vacancy is lowest at O2. It is 0.03 eV higher at O1.", "The barrier isn't corrected for the strain between the defect and its periodic copies, which is often worth 0.1 eV. The potential's correction, from a cell of 320 atoms (16.1 Å), wasn't applied, since the potential is too far from r²SCAN here. By a sum over point charges, the charge's interaction with its copies makes the barrier too high by about 0.5 eV divided by the static permittivity, which wasn't calculated.", "On the potential's vacancy and saddle, r²SCAN found forces of 0.76 eV/Å (rms). Relaxing them in r²SCAN moved atoms by up to 0.30 Å. That took 5 steps for the vacancy and 1 step for the saddle.", "The easiest path, which crosses the crystal in the bc plane, takes 0.55 eV, by a calculation that rests partly on structures which only the potential relaxed.", "In the supercell the potential has 0.83 eV for the saddle that limits its own easiest path, and on the same structures, with no atom moved, a second potential, PET-OMat, has 0.67 eV.", "The search follows a limited number of forms and hops, and can miss a lower path. Of 14 candidate hops, 9 were followed to a saddle.", "The remaining notes are on the crystal's structure and ground state.", "Learned potentials relaxed some other structures of this formula and put them higher, and DFT didn't calculate them, so one may still be lower."]}, "run_times": {"this_property": ["The learned potential PET-MAD, relaxations and nudged elastic bands for a vacancy's hops (79 atoms, at least 9 paths, minima and saddles relaxed again with 319 atoms): 8.6 min on 16 vCPUs (AMD EPYC).", "The learned potential PET-MAD, finite-difference Hessian to precondition DFT's steps, 7 runs (79 atoms): 48 to 94 s each on 4 vCPUs, summing to 6.7 min.", "r²SCAN single point, 22 runs (79 atoms, 1 k-point, charged cell): 25 to 43 s each on 4 vCPUs (AMD EPYC), summing to 14 min.", "Together these used 3.6 vCPU-hours."]}}